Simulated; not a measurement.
{"formula": "CrTi2S4", "space_group": "C2/m", "property": "magnetic ground state among collinear orders", "method": {"name": "r²SCAN", "program": "dft", "known_error": "On metals of V to Ni other than oxides and halides in our tests, it told rightly whether a magnet has a net moment or is an antiferromagnet in 82 of 96, made strong magnets' net moments 14% too large on average, and gave moments to 13 of 22 that have no magnetic order. Its competing phases and elements may have used any of our builds. Put on one zero, their energies agreed within 0.13 meV per atom in nine of ten, but about one magnetic run in fifty ended in another state."}, "notes": ["The moments are spins alone, and a site's is that within a sphere whose radius is about 0.4 of its atom's shortest bond.", "Plain r²SCAN's moments in the antiferromagnetic metals that we tested were about right where the measured ones are large, but 1 to 2 μB too high where those are about 2 μB or less. Plain r²SCAN also gives moments, small or large, to many metals that have no magnetic order.", "Without a U, r²SCAN can turn an insulating sulfide or selenide with moments into a metal, as r²SCAN did GaV₄S₈ in our tests, though most such metals had no gap in HSE06 either."], "caution": "Some of these results are doubtful; see the notes after them.", "structure": {"cell": {"a": 13.146, "b": 3.436, "c": 5.944, "beta": 117.51}, "sites": [["Cr", "2a", 0, 0, 0], ["Ti", "4i", 0.2576, 0, 0.2446], ["S", "4i", 0.1216, 0, 0.7921], ["S", "4i", 0.371, 0, 0.7103]], "relaxed_in": "r²SCAN", "starting_structure": "a calculated one from the Alexandria database"}, "values": {"magnetic_order": "antiferromagnetic", "kind_of_order_is_decided_in_this_method": true, "net_moment_μB_per_formula_unit": 0.0, "site_moments_μB": {"Cr": [3.1, -3.1], "Ti": [0.31, -0.31]}, "list_of_orders": [{"order": "the ground state's order (spins opposed in none of the Cr–Cr pairs at 3.42 Å, none at 5.94 Å and all at 6.73 Å)", "energy_meV_per_magnetic_atom": -34}, {"order": "parallel spins", "energy_meV_per_magnetic_atom": 0}, {"order": "spins opposed in none of the Cr–Cr pairs at 3.42 Å, all at 5.94 Å and all at 6.73 Å", "energy_meV_per_magnetic_atom": 3.7}, {"order": "spins opposed in none of the Cr–Cr pairs at 3.42 Å, all at 5.94 Å and none at 6.73 Å", "energy_meV_per_magnetic_atom": 8.7}, {"order": "spins opposed in all of the Cr–Cr pairs at 3.42 Å, none at 5.94 Å and half at 6.73 Å", "energy_meV_per_magnetic_atom": 45}]}, "ground_state": {"method": "r²SCAN", "program": "dft", "energy_above_hull_meV_per_atom": 3}, "notes_on_the_results": {"notes": ["By their coarse meshes of k-points, the list's energies can be several meV off.", "Spins are parallel out to 5.94 Å, and opposed in all of the Cr–Cr pairs at 6.74 Å and in all at 6.79 Å. The spins form alternating (100) layers, 5.8 Å apart.", "This is the lowest state found from seven collinear starts. The list's distances and energies, per Cr, are from rougher runs with fewer k-points, on the structure relaxed from parallel spins. With the two compared states relaxed and with the full k-points, this state lies 40 meV per Cr below parallel spins. The list leaves out further states, from +17.9 up."]}}